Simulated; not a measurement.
{"formula": "C17H14ClNO2", "space_group": "P-1", "property": "orbital make-up of the electronic states", "method": {"name": "r²SCAN+rVV10, with Löwdin's projections of the states", "program": "our DFT code", "known_error": "In our tests on 61 crystals, our DFT code and VASP agreed within 0.05 eV on a centre and 1 point on a share nine times in ten, but another choice of orbitals often changes a share by 10 to 60% of itself, and typically moves a centre by 0.1 eV, or by 0.3 for an early metal's d and 0.7 for a metal's p."}, "notes": ["Our DFT code projects the states on free atoms' orbitals, made orthogonal by Löwdin's method, and our own script averages over energy, so counts and shares are approximate.", "A shell's centre is the mean energy of the middle 80% of its filled states, over all its element's atoms, and its marks are the means around their 10% and 90% points. Its count includes its share of the bonds, so a formally empty shell has one too.", "What a shell has below the lowest energy that is counted, as in the 2s bands of N, O and F, is left out, so its count can be short.", "Energies are from the valence-band top, and states are counted down to −12 eV. A shell may have gaps between its marks, so its centre is a mean and needn't be a level. Weight in a distant band can pull a mark far out, and the centre too.", "The shares of the highest filled and the lowest empty state are means over any states that are degenerate with them. Those within 0.3 eV can differ, since a flatter band nearby can outweigh that state.", "The rest of the states lies in shells that aren't named, such as most elements' outer s, or in no orbital, as between the atoms.", "The remaining notes are on the crystal's structure and ground state.", "In a crystal of molecules, the gap in r²SCAN+rVV10 was typically 35 to 45% narrower than by G₀W₀ in our tests."], "values": {"filled_shells": {"C 2p": {"electrons_per_atom": 2.8, "centre_eV": -4.98, "lower_mark_eV": -9.3, "upper_mark_eV": -1.2}, "H 1s": {"electrons_per_atom": 0.7, "centre_eV": -5.73, "lower_mark_eV": -9.6, "upper_mark_eV": -3.2}, "O 2p": {"electrons_per_atom": 4.2, "centre_eV": -5.2, "lower_mark_eV": -9.1, "upper_mark_eV": -1.2}, "N 2p": {"electrons_per_atom": 3.1, "centre_eV": -3.86, "lower_mark_eV": -8.1, "upper_mark_eV": -0.8}, "Cl 3p": {"electrons_per_atom": 5.1, "centre_eV": -3.4, "lower_mark_eV": -6.7, "upper_mark_eV": -1.6}}, "shares_within_0.3_eV_of_the_valence_band_top_percent": {"C 2p": 65, "O 2p": 17, "N 2p": 14, "H 1s": 3, "the rest": 1}, "shares_within_0.3_eV_of_the_conduction_band_bottom_percent": {"C 2p": 64, "N 2p": 22, "O 2p": 7, "H 1s": 4, "the rest": 4}, "shares_of_the_highest_filled_state_percent": {"C 2p": 64, "O 2p": 18, "N 2p": 15, "H 1s": 2, "the rest": 1}, "shares_of_the_lowest_empty_state_percent": {"C 2p": 63, "N 2p": 22, "O 2p": 6, "H 1s": 5, "the rest": 4}}, "structure": {"cell": {"a": 5.795, "b": 6.916, "c": 17.184, "alpha": 93.9, "beta": 98.11, "gamma": 95.2}, "sites": [["C", "2i", 0.0095, 0.222, 0.2892], ["C", "2i", 0.0728, 0.7704, 0.7904], ["C", "2i", 0.0798, 0.3006, 0.1605], ["C", "2i", 0.076, 0.2842, 0.7215], ["C", "2i", 0.1007, 0.2471, 0.5744], ["C", "2i", 0.1511, 0.7327, 0.453], ["C", "2i", 0.1795, 0.2358, 0.6572], ["C", "2i", 0.2322, 0.2443, 0.7891], ["C", "2i", 0.2294, 0.257, 0.8707], ["C", "2i", 0.242, 0.2853, 0.3196], ["C", "2i", 0.31, 0.3708, 0.1896], ["C", "2i", 0.3429, 0.2651, 0.4034], ["C", "2i", 0.3891, 0.3629, 0.2693], ["C", "2i", 0.3885, 0.8916, 0.1936], ["C", "2i", 0.3959, 0.8789, 0.1128], ["C", "2i", 0.4167, 0.1953, 0.9188], ["C", "2i", 0.424, 0.1715, 0.7596], ["H", "2i", 0.09, 0.6565, 0.2794], ["H", "2i", 0.108, 0.8351, 0.6721], ["H", "2i", 0.0846, 0.3131, 0.8953], ["H", "2i", 0.1677, 0.6108, 0.4898], ["H", "2i", 0.2298, 0.8641, 0.4895], ["H", "2i", 0.2523, 0.8221, 0.8145], ["H", "2i", 0.2504, 0.7134, 0.4043], ["H", "2i", 0.2451, 0.9499, 0.2183], ["H", "2i", 0.2542, 0.9293, 0.0737], ["H", "2i", 0.4253, 0.4294, 0.1505], ["H", "2i", 0.4182, 0.2033, 0.9821], ["H", "2i", 0.4383, 0.1351, 0.4075], ["H", "2i", 0.4655, 0.3926, 0.4267], ["H", "2i", 0.4304, 0.5842, 0.7076], ["O", "2i", 0.1577, 0.2474, 0.4499], ["O", "2i", 0.3939, 0.1679, 0.6792], ["N", "2i", 0.2576, 0.237, 0.5281], ["Cl", "2i", 0.0192, 0.7016, 0.9399]], "relaxed_in": "r²SCAN+rVV10", "starting_structure": "a measured one from the Crystallography Open Database"}, "ground_state": {"method": "r²SCAN+rVV10", "program": "our DFT code", "energy_above_hull_meV_per_atom": 291, "magnetic_order": "none"}, "run_times": {"this_property": ["Our DFT code, r²SCAN+rVV10 single point with density of states (70 atoms, 60 k-points, 320-point k-mesh for the density of states): 2.9 min on 16 vCPUs (AMD EPYC)."]}}